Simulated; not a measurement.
{"formula": "NdPdSb", "space_group": "P6_3/mmc", "property": "orbital make-up of the electronic states", "method": {"name": "r²SCAN, with Löwdin's projections of the states", "program": "our DFT code", "known_error": "In our tests on 61 crystals, our DFT code and VASP agreed within 0.05 eV on a centre and 1 point on a share nine times in ten, but another choice of orbitals often changes a share by 10 to 60% of itself, and typically moves a centre by 0.1 eV, or by 0.3 for an early metal's d and 0.7 for a metal's p."}, "notes": ["Our DFT code projects the states on free atoms' orbitals, made orthogonal by Löwdin's method, and our own script averages over energy, so counts and shares are approximate.", "A shell's centre is the mean energy of the middle 80% of its filled states, over all its element's atoms, and its marks are the means around their 10% and 90% points. Its count includes its share of the bonds, so a formally empty shell has one too.", "Energies are from the Fermi level, and states are counted down to −12 eV, or −17 for Nd 5d, Sb 5s and Sb 5p. A shell may have gaps between its marks, so its centre is a mean and needn't be a level. Weight in a distant band can pull a mark far out, and the centre too.", "Densities of states are of both spins, and are converged to about 5%, except beside narrow peaks and in dips. Those at the Fermi level are averaged over about 0.1 eV, so beside a steep edge they take in its tail.", "The rest of the states lies in shells that aren't named, such as most elements' outer s, or in no orbital, as between the atoms. Most metals' empty p shells aren't projected on, so their neighbours' counts and shares take in part of that weight.", "The d shell of Nd is wide enough to take in part of the neighbours' states, so its weight in the filled states and at the Fermi level can be too high.", "These states are calculated without spin–orbit coupling, which would split Sb 5p.", "The remaining notes are on the crystal's structure and ground state.", "A real form can lie above another if it is made at high pressure or temperature. DFT can also misrank two forms, as r²SCAN puts rutile above anatase, and hcp Co above bcc.", "Nd is calculated as trivalent, with its 4f electrons held in the core, so their moment and levels are left out. Its PAW file is pslibrary's, regenerated with an added f projector that was set by agreement with VASP.", "The ground state's values with spin–orbit coupling are our DFT code's without it, plus the changes that VASP finds in r²SCAN, since our DFT code can't add it with our PAW files that hold 4f electrons in the core."], "structure": {"cell": {"a": 4.584, "c": 8.05}, "sites": [["Nd", "2a", 0, 0, 0], ["Pd", "2c", "1/3", "2/3", 0.25], ["Sb", "2d", "1/3", "2/3", 0.75]], "relaxed_in": "r²SCAN", "starting_structure": "a calculated one from the Materials Project"}, "values": {"filled_shells": {"Nd 5d": {"electrons_per_atom": 2.1, "centre_eV": -2.9, "lower_mark_eV": null, "upper_mark_eV": -1.0}, "Pd 4d": {"electrons_per_atom": 9.4, "centre_eV": -3.47, "lower_mark_eV": -4.8, "upper_mark_eV": -2.0}, "Sb 5s": {"electrons_per_atom": 1.5, "centre_eV": -10.24, "lower_mark_eV": -10.6, "upper_mark_eV": -7.2}, "Sb 5p": {"electrons_per_atom": 3.8, "centre_eV": -3.3, "lower_mark_eV": -5.3, "upper_mark_eV": -1.2}}, "states_at_the_fermi_level_per_eV_per_atom": 0.33, "mean_states_per_eV_per_atom_in_ranges_from_the_fermi_level": {"−1.5 to 0 eV": 0.46, "−0.3 to 0 eV": 0.099, "0 to 0.3 eV": 0.99, "0 to 1.5 eV": 0.5}, "shares_at_the_fermi_level_percent": {"Nd 5d": 71, "Pd 4d": 10, "Sb 5p": 7, "Sb 5s": 1, "the rest": 11}, "states_at_the_fermi_level_per_eV_per_atom_of_its_element": {"Nd 5d": 0.7, "Pd 4d": 0.098, "Sb 5s": 0.006, "Sb 5p": 0.069}}, "ground_state": {"method": "r²SCAN", "program": "our DFT code", "energy_above_hull_meV_per_atom": 37, "magnetic_order_without_4f_moments": "none"}, "notes_on_the_results": {"notes": ["Part of Nd 5d lies far down, among the s bands, which pull its lower mark down to −7.3 eV, so that isn't given as a value.", "Within 1.5 eV of the Fermi level the density of states, per eV and atom and averaged over about 0.1 eV, is highest (1.25) at −1.20 eV. It stays above half of that from −1.78 to −1.02 eV, which reaches beyond those 1.5 eV. Within 1.5 eV of the Fermi level it is lowest (0.066) at −0.20 eV.", "The remaining notes are on the crystal's structure and ground state.", "The crystal lies 37 meV per atom above another structure of this formula, one built by analogy with a form of YPdSb, in space group F-43m."]}, "run_times": {"this_property": ["Our DFT code, r²SCAN single point with density of states (6 atoms, 405 k-points, 2,312-point k-mesh for the density of states): 37 s on 4 vCPUs (AMD EPYC)."]}}